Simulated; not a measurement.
{"formula": "Sc2ZrCo", "space_group": "Imm2", "property": "relaxed structure and formation energy", "method": {"name": "r²SCAN", "program": "dft", "known_error": "On magnetic metals in our tests, it missed measured formation enthalpies by 0.08 eV per atom and volumes by 2% on average. Its competing phases and elements may have used any of our builds. Put on one zero, their energies agreed within 0.13 meV per atom in nine of ten, but about one magnetic run in fifty ended in another state."}, "notes": ["A learned potential took the relaxation's first steps, and DFT finished it. No distortion of lower symmetry was looked for, except any that an order of spins or orbitals brings, so the crystal may be unstable against one.", "The hull is built from a list of measured and predicted phases of these elements, in the same method. Most of those were relaxed by a learned potential and then loosely by DFT, which in a few left the potential's cell as it was.", "In our tests the cohesive energies of 22 transition metals missed by 0.4 eV per atom on average, and a compound carries its elements' errors in proportion.", "The states at the Fermi level are averaged over about 0.1 eV.", "A label such as Sc1 counts that element's sites, in the structure's order.", "The formation energy is relative to hcp Sc (ferromagnetic in r²SCAN, unlike the real metal; the moments lower that metal by about 40 meV per Sc atom), ω-Zr (lower in r²SCAN than its usual form) and ferromagnetic fcc Co (lower in r²SCAN than its usual form).", "r²SCAN puts the magnetic metals Cr, Fe and Co too low in energy beside many of their compounds, so one that has been made can seem unstable, most of all where that element is among its competing phases. In our tests, the formation energies of CoSb, Co₂P, Zr₂Co, HfCo₂, FeGe, FeSi and Cr₃Si lay about 0.1 to 0.2 eV per atom above measured ones, but those of Pt's alloys with Cr or Fe (CrPt₃, FePt, FePt₃ and Fe₃Pt) lay about as far below.", "r²SCAN can give a metal moments that are too large, or that the real one lacks, and can choose the wrong order."], "structure": {"cell": {"a": 3.311, "b": 4.83, "c": 9.919}, "sites": [["Sc", "2a", 0, 0, 0], ["Sc", "2b", 0, 0.5, 0.206], ["Zr", "2a", 0, 0, 0.4115], ["Co", "2b", 0, 0.5, 0.7089]], "relaxed_in": "r²SCAN", "before_relaxation": {"source": "a calculated one from the Alexandria database", "space_group": "Imm2", "cell": {"a": 3.313, "b": 4.867, "c": 9.742}, "sites": [["Sc", "2a", 0, 0, 0], ["Sc", "2b", 0, 0.5, 0.2031], ["Zr", "2a", 0, 0, 0.4067], ["Co", "2b", 0, 0.5, 0.7068]]}}, "values": {"formation_energy_eV_per_atom": -0.113, "energy_above_hull_meV_per_atom": 62, "cohesive_energy_eV_per_atom": 4.73, "band_gap_eV": 0.0, "states_at_fermi_level_per_eV_per_atom": 0.75, "unenhanced_sommerfeld_coefficient_mJ_per_K2_per_mol_of_atoms": 1.76, "density_g_per_cm3": 5.03, "volume_Å3_per_atom": 19.83, "magnetic_order": "antiferromagnetic", "kind_of_order_is_decided_in_this_method": true, "net_moment_μB_per_formula_unit": 0.0, "dimensions_of_bonding": 3, "is_polar": true, "nearest_neighbours_Å": {"Zr–Co": 2.6, "Sc–Co": 2.65}, "neighbours": {"Sc1": "2 Co at 2.65 Å (77° apart), 4 Zr at 3.06 Å and 6 Sc (2 at 3.16, 2 at 3.31 and 2 at 3.35 Å)", "Sc2": "4 Co at 2.93 Å, 4 Zr (2 at 3.16 and 2 at 3.36 Å) and 6 Sc (2 at 3.16, 2 at 3.31 and 2 at 3.35 Å)", "Zr": "2 Co at 2.60 Å (79° apart), 8 Sc (4 at 3.06, 2 at 3.16 and 2 at 3.36 Å) and 2 Zr at 3.31 Å", "Co": "2 Zr at 2.60 Å and 6 Sc (2 at 2.65 and 4 at 2.93 Å)"}, "shortest_distances_of_other_pairs_Å": {"Co–Co": 3.31}, "lowest_mixture_of_other_formulas": [{"formula": "ScZrCo2", "space_group": "Fm-3m", "share_of_atoms": 0.5, "formation_energy_eV_per_atom": -0.344, "structure_is_from": "the Materials Project"}, {"formula": "Sc", "share_of_atoms": 0.359}, {"formula": "ScZr8", "space_group": "P6/mmm", "share_of_atoms": 0.141, "formation_energy_eV_per_atom": -0.02, "structure_is_by_analogy": true}], "energy_above_that_mixture_meV_per_atom": 62}, "notes_on_the_results": {"notes": ["Another structure of this formula, one from Alexandria in space group Pnma, lies 13 meV per atom below the crystal. That structure has a formation energy of −0.126 eV per atom and 20.2 Å³ per atom, and is listed with 16 atoms in its primitive cell. On its own mesh of k-points, that structure's gap is zero in r²SCAN."]}, "run_times": {"relaxation_and_ground_state": ["The learned potential PET-OMat, first guess at the structure, which DFT may not use (4 atoms): 8 s on 4 vCPUs (AMD EPYC).", "r²SCAN single point, 9 runs: from 7 s (4 atoms, 128 k-points, spin-polarised) to 38 s (8 atoms, 216 k-points, spin-polarised, light settings) on 4 vCPUs, summing to 2.8 min.", "r²SCAN single point, 7 runs (spin-polarised): from 11 s to 68 s (both of those: 16 atoms, 96 k-points, light settings) on 16 vCPUs, summing to 3.9 min.", "r²SCAN relaxation, 3 runs (spin-polarised): from 19 s (4 atoms, 480 k-points, 6 steps) to 57 s (4 atoms, 2,880 k-points, 4 steps) on 16 vCPUs (Intel Xeon), summing to 97 s.", "r²SCAN single point with band energies (8 atoms, 1,440 k-points, bands at 261 k-points, spin-polarised): 71 s on 16 vCPUs (Intel Xeon).", "Together these used 2.0 vCPU-hours."]}}